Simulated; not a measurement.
{"formula": "Ba2Ca12Ga7", "space_group": "P-6", "property": "relaxed structure and formation energy", "method": {"name": "r²SCAN", "program": "dft", "known_error": "On alloys and other crystals with few anions or none in our tests, it missed measured formation enthalpies by 0.05 eV per atom and volumes by 1.5% on average. Its competing phases and elements may have used any of our builds. Put on one zero, their energies agreed within 0.13 meV per atom in nine of ten, but about one magnetic run in fifty ended in another state."}, "notes": ["The hull is built from a list of measured and predicted phases of these elements, in the same method. Most of those were relaxed by a learned potential and then loosely by DFT, which in a few left the potential's cell as it was.", "The states at the Fermi level are averaged over about 0.1 eV.", "A label such as Ba1 counts that element's sites, in the structure's order.", "The formation energy is relative to bcc Ba, fcc Ca and α-Ga.", "Our list of phases has no other structure of this formula, so none was compared."], "caution": "Some of these results are doubtful; see the notes after them.", "values": {"formation_energy_eV_per_atom": -0.346, "energy_above_hull_meV_per_atom": 50, "cohesive_energy_eV_per_atom": 2.68, "band_gap_eV": 0.0, "states_at_fermi_level_per_eV_per_atom": 0.57, "unenhanced_sommerfeld_coefficient_mJ_per_K2_per_mol_of_atoms": 1.35, "density_g_per_cm3": 3.06, "volume_Å3_per_atom": 32.11, "magnetic_order": "antiferromagnetic", "kind_of_order_is_decided_in_this_method": false, "net_moment_μB_per_formula_unit": 0.0, "dimensions_of_bonding": 3, "is_polar": false, "nearest_neighbours_Å": {"Ca–Ga": 3.07, "Ba–Ga": 3.84}, "neighbours": {"Ba1": "6 Ga at 3.84 Å, 9 Ca (6 at 4.01 and 3 at 4.43 Å) and 2 Ba at 4.58 Å", "Ba2": "6 Ga at 3.85 Å, 6 Ca at 4.00 Å and 2 Ba at 4.58 Å [3 more Ca at 4.56 Å]", "Ca1 and Ca3": "4 Ga at 3.12 to 3.26 Å, 5 Ca at 3.54 to 3.92 Å and 2 Ba at 4.00 to 4.01 Å", "Ca2": "4 Ga (2 at 3.07, 1 at 3.11 and 1 at 3.21 Å) and 7 Ca at 3.54 to 3.70 Å", "Ca4": "5 Ga (1 at 3.38, 2 at 3.40 and 2 at 3.42 Å) and 7 Ca at 3.65 to 3.92 Å", "Ga1": "9 Ca (3 at 3.11 and 6 at 3.42 Å)", "Ga2": "7 Ca at 3.14 to 3.40 Å and 2 Ba at 3.85 Å", "Ga3": "7 Ca at 3.07 to 3.38 Å and 2 Ba at 3.84 Å"}, "lowest_mixture_of_other_formulas": [{"formula": "Ca28Ga11", "space_group": "Imm2", "share_of_atoms": 0.722, "formation_energy_eV_per_atom": -0.362, "structure_is_from": "the Materials Project"}, {"formula": "Ba8Ga7", "space_group": "P2_13", "share_of_atoms": 0.179, "formation_energy_eV_per_atom": -0.468, "structure_is_from": "the Materials Project"}, {"formula": "Ca8Ga7", "space_group": "P2_13", "share_of_atoms": 0.099, "formation_energy_eV_per_atom": -0.519, "structure_is_by_analogy": true}], "energy_above_that_mixture_meV_per_atom": 50}, "structure": {"cell": {"a": 13.037, "c": 4.581}, "sites": [["Ba", "1a", 0, 0, 0], ["Ba", "1d", "1/3", "2/3", 0.5], ["Ca", "3j", 0.1007, 0.3991, 0], ["Ca", "3j", 0.392, 0.2154, 0], ["Ca", "3k", 0.0537, 0.779, 0.5], ["Ca", "3k", 0.5412, 0.1088, 0.5], ["Ga", "1e", "2/3", "1/3", 0], ["Ga", "3j", 0.0795, 0.6287, 0], ["Ga", "3k", 0.2556, 0.0438, 0.5]], "relaxed_in": "r²SCAN", "before_relaxation": {"source": "a calculated one from the Alexandria database", "space_group": "P-6", "cell": {"a": 12.817, "c": 4.802}, "sites": [["Ba", "1a", 0, 0, 0], ["Ba", "1d", "1/3", "2/3", 0.5], ["Ca", "3j", 0.1023, 0.3989, 0], ["Ca", "3j", 0.3897, 0.2113, 0], ["Ca", "3k", 0.0524, 0.7783, 0.5], ["Ca", "3k", 0.5438, 0.1101, 0.5], ["Ga", "1e", "2/3", "1/3", 0], ["Ga", "3j", 0.0761, 0.6283, 0], ["Ga", "3k", 0.2593, 0.0439, 0.5]]}}, "notes_on_the_results": {"notes": ["DFT reaches this structure both by itself and after a learned potential has taken the relaxation's first steps. No distortion of lower symmetry was looked for, except any that an order of spins or orbitals brings, so the crystal may be unstable against one.", "The magnetic order is undecided, since the lowest states are too close to rank with confidence. DFT often gives a metal weak moments that the real one lacks, so this one's may not be real.", "Against the structure on which the magnetic orders were first compared, the lowest one's relaxation strains the crystal by up to 3.5% and shifts atoms by up to 0.06 Å."]}, "run_times": {"relaxation_and_ground_state": ["The learned potential PET-MAD, first guess at the structure, which DFT may not use (21 atoms): 13 s on 4 vCPUs (Intel Xeon).", "r²SCAN single point, 4 runs (21 atoms): from 20 s (72 k-points, light settings) to 2.2 min (24 k-points, spin-polarised) on 4 vCPUs, summing to 4.3 min.", "r²SCAN single point, 11 runs: from 25 s (21 atoms, 72 k-points, spin-polarised, light settings) to 11 min (42 atoms, 88 k-points, spin-polarised) on 16 vCPUs (Intel Xeon), summing to 34 min.", "r²SCAN single point (84 atoms, 44 k-points, spin-polarised): 12 min on 32 vCPUs (Intel Xeon).", "r²SCAN relaxation, 6 runs: from 29 s (21 atoms, 81 k-points, 6 steps) to 13 min (42 atoms, 88 k-points, spin-polarised, 6 steps) on 16 vCPUs (Intel Xeon), summing to 24 min.", "r²SCAN relaxation (84 atoms, 44 k-points, spin-polarised, 6 steps): 23 min on 32 vCPUs (Intel Xeon).", "r²SCAN single point with band energies (42 atoms, 88 k-points, bands at 76 k-points, spin-polarised): 11 min on 16 vCPUs (Intel Xeon).", "Together these used 37 vCPU-hours."]}}